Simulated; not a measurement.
{"formula": "HgCdTe2", "space_group": "Cm", "property": "surface energy and band edges", "of": {"face": "(2 0 -1)", "terminations": ["Te, with Hg at 0.38 Å, Te at 1.51 Å and Cd at 1.87 Å beneath it as cut", "Hg, with Te at 0.38 Å and Cd at 1.50 Å beneath it as cut"]}, "method": {"name": "r²SCAN+rVV10 on a slab", "program": "dft"}, "notes": ["The cut breaks 4.3 Hg–Te (2.83 Å) and 2.2 Cd–Te (2.82 Å) bonds per nm², for the two new faces together.", "The slab's two sides differ, so its energy and stress are their means, and any pair of numbers is in the order of the terminations.", "The slab is bare and stoichiometric. A learned potential (PET-OMat) chose its cut.", "The values leave out spin–orbit coupling.", "The remaining notes are on the crystal's structure and ground state.", "The ground state's two gaps alone don't show whether spin–orbit coupling has inverted the bands.", "With spin–orbit coupling a gap in r²SCAN+rVV10 is usually too narrow, unless the bands are inverted, so it needn't be nearer the real one than the gap without."], "caution": "Some of these results are doubtful; see the notes after them.", "structure": {"cell": {"a": 15.299, "b": 4.614, "c": 7.979, "beta": 100.05}, "sites": [["Hg", "2a", 0, 0, 0], ["Hg", "2a", 0.25, 0, 0.7497], ["Cd", "2a", 0.5001, 0, 0.4996], ["Cd", "2a", 0.7501, 0, 0.2491], ["Te", "2a", 0.1878, 0, 0.0629], ["Te", "2a", 0.4376, 0, 0.812], ["Te", "2a", 0.6872, 0, 0.5613], ["Te", "2a", 0.9374, 0, 0.3134]], "relaxed_in": "r²SCAN+rVV10", "starting_structure": "a calculated one from the Alexandria database", "slab": {"atoms": 32, "thickness_A": 23.9, "surface_cell": {"a": 4.61, "b": 10.31, "gamma": 77.1}}}, "values": {"mean_surface_energy_J_per_m2": null, "ionisation_energy_eV": null, "electron_affinity_eV": null}, "ground_state": {"method": "r²SCAN+rVV10", "program": "dft", "energy_above_hull_meV_per_atom": 5, "magnetic_order": "none"}, "notes_on_the_results": {"notes": ["As cut, the slab seems to have an electric field inside, from a polar cut or from charge that passes between its sides, and it wasn't relaxed. Another termination of this face needn't have one. Such a field tilts a slab's levels, and makes its energy depend on its thickness. So its figures are unreliable, and none is given as a value.", "The remaining notes are on the crystal's structure and ground state.", "In r²SCAN+rVV10, a gap as narrow as this crystal's is often half the real one, or less."], "on_the_method": {"known_error": "None applies, since it gives no value."}}, "run_times": {"this_property": ["The learned potential PET-OMat, first guess at the structure, which DFT may not use (8 atoms): 10 s on 4 vCPUs (Intel Xeon).", "The learned potential PET-OMat, screening and relaxations of candidate slabs, 4 runs (at most 128 atoms): from 28 s (1 face) to 2.8 min (16 faces) on 16 vCPUs, summing to 4.5 min.", "r²SCAN+rVV10 relaxation in a fixed cell, 9 runs (cell with vacuum): from 38 s (16 atoms, 15 k-points, 6 steps) to 3.7 min (64 atoms, 5 k-points, 8 steps) on 16 vCPUs (AMD EPYC), summing to 15 min.", "r²SCAN+rVV10 single point, 28 runs: from 17 s (8 atoms, 210 k-points) to 4.5 min (64 atoms, 36 k-points, cell with vacuum) on 16 vCPUs, summing to 44 min.", "r²SCAN+rVV10 single point, 4 runs: from 25 s (8 atoms, 120 k-points) to 42 s (16 atoms, 15 k-points, cell with vacuum) on 4 vCPUs (AMD EPYC), summing to 2.2 min.", "r²SCAN+rVV10 single point with band energies, 3 runs (64 atoms, cell with vacuum): from 3.6 min (14 k-points, bands at 13 k-points) to 4.5 min (8 k-points, bands at 17 k-points) on 16 vCPUs (AMD EPYC), summing to 12 min.", "r²SCAN+rVV10 single point with band energies, 2 runs (8 atoms, bands at 1 k-point): 14 s (64 k-points) and 17 s (80 k-points) on 4 vCPUs (AMD EPYC).", "HSE06 single point (8 atoms, 64 k-points): 17 s on 16 vCPUs (AMD EPYC).", "HSE06 single point, 2 runs (40 atoms, cell with vacuum): 30 min (6 k-points) and 36 min (4 k-points) on 32 vCPUs (AMD EPYC).", "HSE06 single point, 2 runs (cell with vacuum): 15 min (16 atoms, 15 k-points) and 75 min (40 atoms, 4 k-points) on 16 vCPUs (AMD EPYC).", "Together these used 80 vCPU-hours.", "These runs were for 7 cuts of its faces together."]}}